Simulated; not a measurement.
{"formula": "KLaGeS4", "space_group": "P2_1", "property": "piezoelectric response", "method": {"name": "r²SCAN+rVV10, from the Berry phases and stresses of strained cells, the Born charges and the vibrations at Γ, at 0 K, with the response to a field in r²SCAN", "program": "dft", "known_error": "In our tests of r²SCAN on three crystals like wurtzite, d₃₃ was 2 to 20% from the measured one, and a soft crystal's coefficients, or those whose electrons' and atoms' parts largely cancel, can be much further off."}, "notes": ["The coefficients are the independent ones of one domain, in Voigt's notation, with x along a and y in the plane of a and b. e is for a held strain, and d for a free crystal. Both change sign in the inverted crystal.", "The remaining notes are on the crystal's structure and ground state.", "The gap in r²SCAN+rVV10 is typically 20 to 30% too narrow, by our tests."], "values": {"largest_longitudinal_e_C_per_m2": 0.77, "largest_longitudinal_d_pC_per_N": 15.6, "largest_shear_d_pC_per_N": 17.8, "size_of_hydrostatic_d_pC_per_N": 10.7, "largest_longitudinal_g_mV_m_per_N": 120, "largest_thickness_coupling_k2_percent": 8.8, "largest_shear_thickness_coupling_k2_percent": 4.0, "largest_clamped_film_e31f_C_per_m2": 0.29, "largest_harvesting_figure_GPa": 1.1, "e_C_per_m2": {"e14": -0.01, "e16": -0.04, "e21": 0.21, "e22": 0.77, "e23": -0.07, "e25": -0.02, "e34": -0.05, "e36": 0.05}, "d_pC_per_N": {"d14": -0.9, "d16": -2.6, "d21": 1.3, "d22": 15.6, "d23": -6.2, "d25": -1.4, "d34": -4.9, "d36": 3.1}, "elastic_constants_GPa": {"C11": 62.6, "C12": 13.4, "C13": 14.7, "C22": 52.3, "C23": 9.7, "C33": 39.3, "C44": 9.8, "C55": 15.4, "C66": 14.0, "C15": -9.8, "C25": 1.0, "C35": 0.3, "C46": -0.5}}, "structure": {"cell": {"a": 6.664, "b": 6.704, "c": 8.609, "beta": 107.6}, "sites": [["K", "2a", 0.2311, 0, 0.4347], ["La", "2a", 0.2674, 0.0132, 0.9451], ["Ge", "2a", 0.2837, 0.4869, 0.1884], ["S", "2a", 0.0865, 0.4844, 0.3496], ["S", "2a", 0.0912, 0.4485, 0.9292], ["S", "2a", 0.481, 0.7438, 0.7661], ["S", "2a", 0.4853, 0.7549, 0.2217]], "relaxed_in": "r²SCAN+rVV10", "starting_structure": "a calculated one from the Materials Project"}, "ground_state": {"method": "r²SCAN+rVV10", "program": "dft", "energy_above_hull_meV_per_atom": 0, "magnetic_order": "none"}, "notes_on_the_results": {"notes": ["The longitudinal e is largest in size along b, at +0.77 C/m². Of that, −0.11 comes from the electrons with the atoms held, and +0.88 from the atoms' shifts, to which the vibration at 72 cm⁻¹ (38% S, 31% K, 17% La and 14% Ge, by kinetic energy) gives +0.59.", "A plate's most nearly longitudinal thickness vibration has a coupling k² of up to 8.8%, with the plate's normal along b. Along it, the static permittivity with the cell held is 13.2, and the stiffness against stretching is 52 GPa. A shear thickness vibration's k² is up to 4.0%, with the normal along (x, y, z) = (0.09, 0.68, 0.73). Its motion is along (x, y, z) = (0.04, −0.61, 0.79), with an e of 0.25 C/m² in size and a stiffness at zero field of 17.7 GPa. The static permittivity along that normal is 9.7.", "In a film that its substrate holds in the plane, the transverse coefficient e₃₁,f, which is the charge on its faces for a stretch in the plane, is up to 0.29 C/m² in size, with the film's normal along (x, y, z) = (−0.63, 0.53, 0.57). With that normal, e₃₁,f is +0.29 C/m² for a stretch along (x, y, z) = (0.51, 0.84, −0.21), against −0.01 for one across that. Of the +0.29, −0.06 comes from the electrons with the atoms held, and +0.35 from the atoms' shifts. The harvesting figure e₃₁,f²/ε is up to 1.1 GPa, with the normal along (x, y, z) = (−0.30, 0.41, 0.86), where e₃₁,f is 0.28 C/m² in size and the film's relative permittivity is 8.2.", "In size, the largest longitudinal d is 15.6 pC/N, along b. The largest voltage coefficient g of a plate with electrodes on its faces, which is d over the free crystal's permittivity, both along its normal, is 120 mV m/N, along b. The largest shear coefficient of any cut is 17.8 pC/N in size, with the field along (x, y, z) = (0.06, 0.83, 0.55), and the shear in a plane that contains the field. The hydrostatic coefficient, which is the polarisation that an equal pressure on all sides gives, is 10.7 pC/N in size. For a field along the polar axis, in whichever sense gives the larger result, the least of the three principal strain coefficients is −6.2 pC/N."]}, "run_times": {"this_property": ["r²SCAN+rVV10 finite-difference Γ-point phonons with their ground state (14 atoms, 48 k-points): 2.7 min on 16 vCPUs (AMD EPYC).", "r²SCAN DFPT permittivity and Born charges with their ground state (14 atoms, 48 k-points, further k-points of its own for the field's response): 25 s on 16 vCPUs (AMD EPYC).", "r²SCAN+rVV10 single point with Berry-phase polarisation, 5 runs (14 atoms, 48 k-points): 26 to 29 s each on 4 vCPUs (AMD EPYC), summing to 2.3 min.", "r²SCAN+rVV10 single point with Berry-phase polarisation, 4 runs (14 atoms, 48 k-points): 9 to 13 s each on 16 vCPUs (AMD EPYC), summing to 45 s.", "Together these used 71 vCPU-minutes."]}}